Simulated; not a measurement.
{"fragment": "Sc(CH3NC(CH3)NCH2)", "formula": "ScC4H8N2", "face": "Al₃Sc(111)", "about": "Part of a network of reactions for the thermal atomic layer deposition of Al3Sc on itself. The slab was cut from the crystal at rev-vdW-DF2's lattice (a = 4.094 Å), and is 7.3 Å thick, with its lowest 50% of atoms held and Al and Sc outermost. In rev-vdW-DF2 it had the lowest surface energy of 9 endings of 5 low-index faces that aren't polar, each in its smallest cell, at chemical potentials midway between those of the film's equilibria with its two neighbouring solids. In rev-vdW-DF2's tests of this slab with Cl, CO and an adatom, a finer k-mesh than the energies' moved an energy of adsorption by up to 0.03 eV (2.3%), a wider cell (where the site was the same) by 0.04 eV (2.8%), and more held layers by 0.11 eV (7.6%), where the percentages are of those energies' mean size.", "method": "Plane-wave PAW DFT. rev-vdW-DF2 made the structures and vibrations, from starts that learned potentials proposed, and r²SCAN+rVV10, optB88-vdW and RPBE are single points on those structures. optB88-vdW is close kin to rev-vdW-DF2, so their agreement shows little, and RPBE has no dispersion, so it binds large fragments too weakly. A star marks what is adsorbed. Each fragment is alone in its cell on a clean face, where a film that grows is crowded and rough. Energies are electronic, with no zero-point energy unless they say so. The slab is Al48Sc16, with its lowest 32 atoms held, in a cell of 1.16 nm² by 25 Å, with a dipole correction. Its k-mesh is 2×2 shifted for structures and 3×3 shifted for energies, which are extrapolated from a Gaussian smearing of 0.2 eV. Each energy had a search for lower electronic states. rev-vdW-DF2's also tested for a magnet, and the other methods have spin only where it found one. Free molecules and solids were relaxed in rev-vdW-DF2 too, in cells and meshes of their own, and each method has one cutoff for them and the slab. Atoms count as bonded within 1.22 times the sum of their covalent radii plus 0.1 Å, and hollows of different stacking aren't told apart. Wavenumbers are with the slab held still, so by the reduced mass the stretch of a bond to one of its atoms is too low, by up to about half where that atom is much the lighter.", "search": "The learned potential PET-MAD relaxed 112 starts, which were made by docking it at random sites. It then tried 96 changes to the lowest. Another learned potential relaxed 144 more starts. DFT relaxed 5 of the proposed structures.", "known_errors": ["Against 9 binding energies of H, O and small molecules on Ru, Rh and Ir, derived from measurements, the mean absolute error was 0.33 eV (29% of the mean size) in rev-vdW-DF2, 0.49 (43%) in r²SCAN+rVV10, 0.33 (29%) in optB88-vdW and 0.29 (25%) in RPBE. In rev-vdW-DF2, all of them were too strong. RPBE's error is mostly that of NH₃ and two alkanes, which it binds too weakly or not at all. In rev-vdW-DF2, 7 differences between them of over 0.2 eV (0.61 on average) were 25% off, and 100% had the right sign. So rev-vdW-DF2 missed our pass mark (0.2 eV and 25%, with differences under 50% off and 85% right in sign). Trends between faces are barely tested. No measured case had a halogen, a precursor or a large ligand, or was on Mo or a compound.", "In all 26 whole reactions that were checked against tabulated enthalpies (of metal halides, carbonyls and RuO₄), all four methods put the way from the gaseous precursor to the film too far uphill, by a mean 1.6 to 1.9 eV a molecule (47% to 57% of the mean size). Their spread doesn't show this error, and how it's shared among the steps is unknown.", "A random 75 early fragments were searched again, about three times as hard and from another seed. In rev-vdW-DF2 that found a state over 0.1 eV lower (3% of a mean formation energy) in 6 of them, by at most 0.8 eV. The larger ones among them had had about 50 to 65 starts on PET-MAD, where later ones have 112."], "formation_energy_eV": {"reaction": "Sc(solid) + 4 CH4(g) + 2 NH3(g) → Sc(CH3NC(CH3)NCH2)* + 7 H2(g)", "rev-vdW-DF2": 2.66, "r²SCAN+rVV10": 3.1, "optB88-vdW": 2.5, "RPBE": 4.46, "range": "1.96 eV, 62% of their mean size (0.60 eV without RPBE)", "signs": "agree"}, "in_rev-vdW-DF2": {"bonded": "Sc to 3 Al and 1 Sc; C to 1 Al and 1 Sc; N to 1 Sc", "bonds_to_the_slab_Å": {"Sc1–Al(s)": [2.72, 2.8, 2.99], "Sc1–Sc(s)": [3.34], "C2–Al(s)": [2.22], "C2–Sc(s)": [2.54], "N5–Sc(s)": [2.27]}, "own_bonds_Å": {"Sc1–N5": 2.18, "C2–N5": 1.45, "Sc1–C6": 2.63, "N5–C6": 1.37, "C6–C7": 1.5, "Sc1–N11": 2.19, "C6–N11": 1.33, "N11–C12": 1.45}, "bader_charge_e": 0.05, "bader_charges_e": {"Sc1": 1.38, "C2": -0.28, "N5": -1.28, "C6": 0.96, "C7": 0.0, "N11": -1.22, "C12": 0.35}, "work_function_eV": {"clean": 4.43, "with_it": 3.15}, "d_band_centre_of_the_bonded_atoms_when_clean_eV": 1.95, "largest_move_of_a_slab_atom_Å": 0.32, "wavenumbers_cm-1": "35 69 73 108 111 114 132 180 192 213 251 277 311 340 420 509 544 553 617 786 921 994 1003 1064 1083 1119 1154 1168 1339 1348 1389 1396 1410 1435 1440 1446 1492 2864 2903 2941 2951 2953 2998 3017 3051", "poses_and_their_eV_above_it_on_the_structures_mesh": [["Sc to 3 Al and 1 Sc; C to 1 Al and 1 Sc; N to 1 Sc", 0.0], ["Sc to 3 Al; C to 1 Al and 1 Sc; H to 1 Sc", 0.11]], "structure_Å": "Sc1 0.00 0.00 1.96; C2 -1.57 -2.98 1.91; H3 -0.67 -3.45 2.35; H4 -2.45 -3.47 2.35; N5 -1.53 -1.55 2.14; C6 -2.20 -0.86 3.11; C7 -3.47 -1.34 3.75; H8 -3.84 -2.26 3.29; H9 -4.25 -0.57 3.65; H10 -3.31 -1.51 4.83; N11 -1.62 0.29 3.40; C12 -2.30 1.29 4.22; H13 -3.19 1.68 3.70; H14 -1.62 2.13 4.39; H15 -2.61 0.89 5.19; Sc(s) -2.28 -1.46 0.00; Al(s) 0.62 -1.54 -0.30; Al(s) -1.10 1.19 -0.23; Al(s) 2.01 1.11 0.04; Al(s) -0.92 -3.96 0.03"}, "run_times": ["a search for a fragment's poses with the learned potential PET-MAD (79 atoms): 845 s on 16 vCPUs (AMD EPYC).", "relaxations with a learned potential, and not DFT (79 atoms): 35 s on one shared H100.", "rev-vdW-DF2 relaxation of a slab, 6 runs (64 to 79 atoms): 17 to 252 s each on 16 vCPUs (AMD EPYC).", "rev-vdW-DF2 single point on a slab, with a search for lower electronic states, 3 runs (64 to 79 atoms): 14 to 240 s each on 16 vCPUs (AMD EPYC).", "r²SCAN+rVV10 single point on a slab, with a search for lower electronic states, 2 runs (64 to 79 atoms): 59 to 99 s each on 16 vCPUs (AMD EPYC).", "optB88-vdW single point on a slab, with a search for lower electronic states, 2 runs (64 to 79 atoms): 23 to 45 s each on 16 vCPUs (AMD EPYC).", "RPBE single point on a slab, with a search for lower electronic states, 2 runs (64 to 79 atoms): 12 to 32 s each on 16 vCPUs (AMD EPYC).", "rev-vdW-DF2 force constants of an adsorbate by finite differences in the DFT code, 3 runs (79 atoms): 257 to 561 s each on 16 vCPUs (AMD EPYC)."]}